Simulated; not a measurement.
{"material": "amorphous Si₇₆Zr₂₄ oxide", "family": "silicate glasses and oxynitrides", "design": {"base": "Si", "second": "Zr", "second_percent": 24, "third": null, "third_percent": 0, "fourth": null, "fourth_percent": 0, "nitrogen": 0}, "nominal_atomic_percent": {"O": 66.67, "Si": 25.33, "Zr": 8.0}, "method": "One cell of this glass, which learned potentials quenched from the melt and DFT then relaxed. One cell's values scatter about the glass's. Springs kept the hot anions from pairing. So fast a quench leaves more disorder than a real glass has, and the composition may really crystallise or unmix. VASP then calculated the cells in r²SCAN+rVV10 at one k-point, without spin. A learned potential proposes how the ions follow a strain or a field, and directions in which it slides are pinned. That can leave one cell's modulus a fifth too high. The moduli are Voigt's averages, an upper bound. Neighbours are counted within 1.32 times the cation's usual distance to its three nearest anions, and their means are over the cations. The mean bond length averages each kind of bond's median. The formation energy is from the elements' crystals and molecules, with no correction. The electrons' responses are plain r²SCAN's. The spectrum is of independent electrons on a finer mesh, with the empty bands raised by HSE06's shift. Tauc's line is fitted where α is 30,000 to 200,000 per cm, and no gap is given where it ends well below the cells' lowest transitions. The index is at 633 nm, from ε∞ in a finite field, with that spectrum's dispersion.", "check_against_measurements": {"summary": "Against measurements on dense films and bulk glasses of oxides and oxynitrides, this method's mean error, and its root-mean-square error in a change, were: density 1% low and 5% (45 cases); Young's modulus 18% low and 21% (29 cases); index 1% high and 3% (34 cases); dielectric constant κ 3% low and 37% (76 cases); Tauc gap 13% low and 23% (31 cases, and 1 with no value). Over amorphous materials of all sorts, they were 1% high and 2% for 50 bond lengths, and 1% high and 13% for 53 coordination numbers. No formation energy or thermal conductivity was compared.", "properties": {"density": {"bar": "met", "least_change_taken_as_resolved": "12%"}, "Young's modulus": {"bar": "missed, with an error in a change of 21% (23% among films), against a bar of 11% and 64% for predicting no change", "least_change_taken_as_resolved": "26%"}, "refractive index": {"bar": "missed, with an error in a change of 4.1% among films, against a bar of 3.5% and 19% for predicting no change", "least_change_taken_as_resolved": "7%"}, "dielectric constant κ": {"bar": "missed, with an error in a change of 37% (45% among films), against a bar of 15% and 90% for predicting no change", "least_change_taken_as_resolved": "57%"}, "Tauc gap": {"bar": "missed, with an error in a change of 23%, against a bar of 9% and 39% for predicting no change", "least_change_taken_as_resolved": "26%"}, "mean bond length": {"bar": "missed, with an error in a change of 2.7% among films, against a bar of 2% and 22% for predicting no change", "least_change_taken_as_resolved": "4%"}, "mean coordination number": {"bar": "missed, with an error in a change of 13% (15% among films), against a bar of 10% and 69% for predicting no change", "least_change_taken_as_resolved": "17%"}}}, "atoms_in_the_cell": {"O": 66, "Si": 25, "Zr": 8}, "density_g_per_cm3": 2.895, "youngs_modulus_gpa": 69.981, "mean_coordination": 4.364, "mean_bond_length_angstrom": 1.76, "formation_energy_ev_per_atom": -3.101, "static_dielectric_constant": 6.212, "refractive_index": 1.618, "tauc_gap_ev": 5.675, "bulk_modulus_gpa": 42.983, "shear_modulus_gpa": 28.479, "electronic_dielectric_constant": 2.572, "hse06_gap_between_levels_at_gamma_ev": 5.123, "failures": [], "structure_from_the_learned_potential": {"cubic_cell_side_angstrom": 11.27, "positions_angstrom": {"O": [[5.134, 5.719, 6.103], [1.817, 5.127, 11.084], [7.184, 7.546, 6.991], [7.563, 1.998, 3.251], [5.361, 5.367, 3.567], [0.781, 10.437, 11.158], [0.701, 7.825, 0.904], [7.614, 6.21, 4.645], [3.804, 0.046, 4.99], [0.465, 1.684, 10.086], [3.065, 4.443, 8.784], [7.009, 7.151, 2.248], [0.386, 4.167, 9.088], [2.588, 9.208, 8.387], [3.809, 0.952, 0.775], [10.289, 8.709, 5.204], [6.34, 3.568, 5.264], [9.558, 0.632, 0.499], [4.507, 10.142, 9.953], [8.492, 2.548, 6.157], [6.143, 5.165, 9.87], [3.12, 9.67, 0.81], [11.044, 8.361, 7.738], [9.503, 6.558, 6.461], [9.453, 2.704, 9.883], [10.337, 8.652, 10.325], [0.728, 6.807, 6.008], [1.195, 8.986, 3.169], [8.265, 2.827, 0.792], [6.378, 9.876, 7.831], [10.993, 10.724, 8.831], [5.172, 1.868, 9.954], [6.295, 2.831, 7.852], [6.854, 10.138, 4.301], [7.475, 4.556, 2.411], [5.499, 8.529, 0.602], [4.813, 8.426, 5.542], [8.441, 0.805, 8.045], [5.011, 5.808, 0.858], [2.668, 3.879, 2.656], [3.999, 3.559, 11.19], [8.747, 9.248, 8.368], [10.272, 9.597, 1.582], [3.627, 7.695, 10.227], [7.714, 10.22, 1.516], [1.362, 4.495, 4.903], [1.602, 6.615, 8.954], [1.152, 10.962, 5.075], [0.799, 6.482, 3.349], [2.893, 7.032, 1.994], [7.437, 0.915, 10.321], [5.8, 2.517, 1.426], [9.467, 11.234, 3.196], [2.31, 0.284, 9.286], [6.899, 7.855, 9.634], [3.819, 3.661, 4.998], [7.666, 4.924, 7.033], [2.998, 6.607, 4.979], [3.772, 7.115, 7.594], [10.706, 2.172, 7.641], [2.377, 0.12, 2.77], [4.866, 10.466, 2.475], [1.951, 2.004, 4.472], [4.365, 0.02, 7.67], [6.551, 0.676, 6.157], [9.662, 0.404, 5.721]], "Si": [[7.934, 6.319, 6.255], [6.892, 5.837, 3.224], [7.274, 8.583, 8.253], [4.177, 8.988, 11.061], [4.728, 2.152, 0.258], [7.245, 2.975, 2.015], [9.443, 1.424, 6.968], [2.387, 0.459, 4.376], [11.214, 9.11, 0.33], [5.113, 4.57, 4.965], [1.449, 7.62, 2.351], [10.679, 7.633, 6.352], [1.46, 6.098, 4.785], [9.198, 10.829, 1.638], [10.273, 9.261, 8.815], [0.808, 0.133, 9.849], [3.52, 10.955, 1.733], [8.661, 1.745, 10.934], [1.708, 5.052, 9.483], [2.423, 3.498, 4.193], [2.836, 7.641, 8.775], [4.163, 7.039, 6.033], [3.448, 10.558, 8.767], [7.201, 3.443, 6.623], [10.909, 2.736, 9.168]], "Zr": [[6.373, 9.235, 2.494], [6.522, 0.701, 8.516], [6.402, 6.664, 11.211], [5.265, 10.381, 5.917], [4.891, 3.84, 9.251], [3.179, 5.172, 1.234], [7.903, 0.654, 4.646], [11.057, 10.057, 4.055]]}}, "structure_relaxed_by_dft": {"cubic_cell_side_angstrom": 11.258, "positions_angstrom": {"O": [[5.118, 5.693, 6.147], [1.805, 5.162, 11.083], [7.19, 7.542, 6.986], [7.504, 1.958, 3.238], [5.34, 5.372, 3.601], [0.815, 10.472, 11.146], [0.756, 7.84, 0.884], [7.609, 6.19, 4.662], [3.815, 0.003, 4.979], [0.462, 1.731, 10.094], [3.015, 4.481, 8.766], [6.991, 7.133, 2.266], [0.338, 4.21, 9.097], [2.549, 9.234, 8.436], [3.755, 0.967, 0.773], [10.236, 8.694, 5.142], [6.339, 3.56, 5.268], [9.545, 0.628, 0.492], [4.503, 10.142, 9.958], [8.487, 2.532, 6.159], [6.073, 5.17, 9.842], [3.109, 9.647, 0.813], [11.049, 8.421, 7.668], [9.513, 6.555, 6.473], [9.415, 2.708, 9.868], [10.413, 8.662, 10.276], [0.732, 6.838, 5.943], [1.231, 8.946, 3.183], [8.23, 2.817, 0.794], [6.367, 9.853, 7.831], [10.989, 10.765, 8.819], [5.145, 1.861, 9.93], [6.293, 2.814, 7.848], [6.85, 10.123, 4.296], [7.444, 4.529, 2.446], [5.486, 8.487, 0.614], [4.847, 8.383, 5.482], [8.438, 0.796, 8.048], [5.039, 5.742, 0.906], [2.683, 3.86, 2.682], [3.959, 3.559, 11.142], [8.746, 9.245, 8.38], [10.299, 9.594, 1.565], [3.648, 7.675, 10.203], [7.719, 10.157, 1.499], [1.347, 4.475, 4.908], [1.565, 6.65, 8.948], [1.154, 10.91, 5.093], [0.845, 6.434, 3.291], [2.947, 7.025, 1.975], [7.411, 0.897, 10.32], [5.757, 2.54, 1.406], [9.455, 11.216, 3.183], [2.321, 0.346, 9.269], [6.895, 7.842, 9.632], [3.81, 3.641, 5.036], [7.677, 4.91, 7.044], [3.01, 6.568, 4.954], [3.734, 7.168, 7.558], [10.701, 2.186, 7.642], [2.359, 0.091, 2.782], [4.876, 10.488, 2.446], [1.959, 1.972, 4.491], [4.362, 0.011, 7.653], [6.557, 0.656, 6.155], [9.667, 0.393, 5.724]], "Si": [[7.943, 6.307, 6.265], [6.878, 5.823, 3.244], [7.277, 8.571, 8.254], [4.176, 8.97, 11.054], [4.692, 2.15, 0.241], [7.206, 2.962, 2.018], [9.447, 1.412, 6.974], [2.389, 0.425, 4.393], [11.258, 9.125, 0.311], [5.101, 4.556, 4.99], [1.496, 7.605, 2.328], [10.668, 7.649, 6.308], [1.468, 6.078, 4.754], [9.188, 10.8, 1.624], [10.287, 9.291, 8.778], [0.821, 0.185, 9.838], [3.503, 10.944, 1.727], [8.634, 1.738, 10.924], [1.668, 5.088, 9.481], [2.42, 3.471, 4.22], [2.814, 7.658, 8.768], [4.162, 7.026, 6.013], [3.444, 10.575, 8.775], [7.202, 3.431, 6.625], [10.878, 2.764, 9.166]], "Zr": [[6.352, 9.213, 2.504], [6.508, 0.701, 8.514], [6.386, 6.636, 11.203], [5.287, 10.344, 5.918], [4.843, 3.841, 9.206], [3.185, 5.141, 1.238], [7.911, 0.643, 4.645], [11.062, 10.037, 4.018]]}}, "run_times": ["melt and quench on the learned potential PET-MAD-S 1.6, 3 runs (99 atoms): 2,905 to 3,921 s each on 4 vCPUs (Intel Xeon).", "r²SCAN+rVV10 relaxation in VASP, 6 runs (99 to 102 atoms): 249 to 480 s each on 16 vCPUs (AMD EPYC, Intel Xeon).", "r²SCAN response to a field in VASP, 4 runs (99 to 102 atoms): 1,076 to 1,520 s each on 16 vCPUs (AMD EPYC, Intel Xeon).", "r²SCAN+rVV10 force constants in VASP, 4 runs (99 to 102 atoms): 380 to 834 s each on 16 vCPUs (AMD EPYC).", "r²SCAN+rVV10 elastic constants in VASP, 6 runs (99 to 102 atoms): 685 to 1,201 s each on 16 vCPUs (AMD EPYC, Intel Xeon).", "HSE06 levels in VASP, 4 runs (99 to 102 atoms): 120 to 177 s each on 16 vCPUs (AMD EPYC, Intel Xeon).", "r²SCAN optical spectrum in VASP, 4 runs (99 to 102 atoms): 365 to 854 s each on 16 vCPUs (AMD EPYC, Intel Xeon).", "melt and quench on the learned potential PET-MAD-S 1.6 (with VASP's single points, to correct its pressure), 3 runs (99 to 102 atoms): 5,544 to 5,961 s each on 4 vCPUs (AMD EPYC).", "r²SCAN response to a field in VASP (again, by damped steps, as the Born charges had missed their sum rule) (102 atoms): 1,832 s on 16 vCPUs (AMD EPYC)."]}